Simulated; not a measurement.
{"formula": "Zn3Al2Se6", "space_group": "R3", "property": "Pockels effect", "method": {"name": "r²SCAN perturbation theory for χ⁽²⁾, the Raman tensors, the Born charges and the vibrations at Γ, in a clamped cell at 0 K and at low optical frequency", "program": "The DFT code, with our own scripts for combining those by Veithen, Gonze and Ghosez's formula", "known_error": "In our tests on ten bulk crystals with gaps over 1.5 eV in r²SCAN, a main entry was typically 16% from the measured one and 0.6 to 1.3 times it, but three or four times off against films of AlN and GaN, and other entries were rougher."}, "notes": ["r is in Voigt's notation, with x along a and z along c. Symmetry gives the entries that aren't listed, and all change sign in the inverted crystal.", "Each largest value is over all polarisations of the light and directions of the field. The field's sense, which isn't given, is the one that makes r positive, and its parts' signs follow that.", "A field E changes the refractive index n by −n³rE/2.", "The remaining notes are on the crystal's structure and ground state.", "The gap in r²SCAN is typically 20 to 30% too narrow, by our tests."], "structure": {"cell": {"a": 6.871, "c": 19.322}, "sites": [["Zn", "9b", 0.0058, 0.3153, 0], ["Al", "3a", 0, 0, 0.1646], ["Al", "3a", 0, 0, 0.501], ["Se", "3a", 0, 0, 0.29], ["Se", "3a", 0, 0, 0.6267], ["Se", "3a", 0, 0, 0.9476], ["Se", "9b", 0.0031, 0.3348, 0.1273]], "relaxed_in": "r²SCAN", "starting_structure": "a calculated one, made by putting other elements into a structure from the Materials Project or the Crystallography Open Database and relaxing it with the learned potential PET-OMat"}, "values": {"largest_r_pm_per_V": 1.87, "largest_n3r_pm_per_V": 26.8, "largest_n3r_over_the_permittivity_along_the_field_pm_per_V": 2.91, "of_the_largest_r": {"light_polarised": "along c", "field": "along c", "electrons_part_pm_per_V": 1.66, "ions_part_pm_per_V": 0.21, "clamped_permittivity_along_the_field": 9.19, "vibrations_that_give_most": [{"frequency_cm-1": 124, "part_pm_per_V": 0.54, "kinetic_energy": "78% on Se and 21% on Zn"}, {"frequency_cm-1": 165, "part_pm_per_V": -0.32, "kinetic_energy": "58% on Zn and 40% on Se"}, {"frequency_cm-1": 182, "part_pm_per_V": -0.29, "kinetic_energy": "61% on Zn and 38% on Se"}]}, "r_pm_per_V": {"r33": -1.87, "r51": 1.13, "r13": 0.98, "r11": 0.6, "r41": 0.14, "r22": -0.05}, "electrons_parts_pm_per_V": {"r33": -1.66, "r51": 0.84, "r13": 0.86, "r11": 0.32, "r41": 0.0, "r22": 0.01}, "ions_parts_pm_per_V": {"r33": -0.21, "r51": 0.29, "r13": 0.12, "r11": 0.28, "r41": 0.14, "r22": -0.07}, "refractive_indices_for_light_polarised": {"across c": 2.397, "along c": 2.426}}, "ground_state": {"method": "r²SCAN", "program": "dft", "energy_above_hull_meV_per_atom": 21, "magnetic_order": "none"}, "notes_on_the_results": {"notes": ["The electrons' response keeps r²SCAN's own gap, which is about 2.4 eV on its k-mesh, though a mesh can miss the band edges. The cell is clamped, as above its acoustic resonances, so the part that a piezoelectric strain adds is left out.", "The product n³r is largest for about the same light and field as r.", "The ratio of n³r to the clamped permittivity along the field is largest for about the same light and field as r."]}, "run_times": {"this_property": ["r²SCAN DFPT Raman tensors and χ⁽²⁾ with their ground state (11 atoms, 4×4×4 k-mesh, 6×6×6 k-mesh for the density and further k-points of its own for the field's response): 8.9 min on 16 vCPUs (AMD EPYC).", "r²SCAN DFPT Γ-point phonons, permittivity and Born charges with their ground state (11 atoms, 4×4×4 k-mesh, further k-points of its own for the field's response): 62 s on 16 vCPUs (AMD EPYC).", "Together these used 2.6 vCPU-hours."]}}